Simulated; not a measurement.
{"material": "amorphous SiO₂/largely crystalline HfO₂ with an oxide layer of 75% W and 25% Na", "family": "dipole layers between amorphous silica and largely crystalline hafnia", "design": {"dopant": "W", "codopant": "Na", "share": 25}, "added_cations_1e14_per_cm2": {"Na": 1.81, "W": 5.44}, "method": "Learned potentials made this structure. NEP89 quenched the two films, and PET-MAD relaxed them, and then, with every mass set to 25 u, melted the middle of the stack at 5000 K, held it at 3200 K for 4.5 ps, cooled it to 1400 K in 9 ps and then to 100 K, and relaxed it. r²SCAN at 500 eV (PAW, Γ point, dipole correction) then relaxed it for up to 12 steps, towards 0.12 eV/Å. Atoms tagged 0 stayed where the potentials put them, and those tagged 2 moved as one body. The undoped stacks' and crystalline oxides' values were calculated beforehand in the DFT code, with the same PAW files. A threshold shift is the vacuum step of a blank, which is the same stack with a layer of HfO₂, less this stack's.", "check_against_measurements": "This method missed its check: for six elements, differences between mean shifts were 0.32 V off, where 0.25 was allowed and predicting no change gives 0.44. That supports a large change's direction, and not its size. The other quantities are unchecked. No measured shift was compared for Na. No measured shift was compared for W.", "limits": "There is no silicon channel, gate metal or fixed charge, and the layer was put at the interface by hand. The potentials have no explicit long-range electrostatics. PET-MAD's energies favour large dipoles more than r²SCAN's do, so it probably exaggerates differences between layers. The slab's free faces can set its gap. The melt's height is fixed by an assumed volume for each oxide, which the added thickness mostly repeats.", "note": "This is one small glass. Its step scatters from glass to glass by 0.6 to 1.2 V, depending on the layer, so only the mean of many is a prediction. A state's shares are as the DFT code divides it among the atoms, and another division would give other shares.", "zero_of_the_shifts": "The blank only adds HfO₂ to HfO₂, which should shift nothing, yet its vacuum step lies 0.26 ± 0.05 V from that of the stack with no layer, for an unknown cause. So the zero of these shifts is unsure by about that much, and those from the blank were mostly more negative than the measured ones.", "threshold_shift_of_all_cells_V": {"mean": -0.614, "standard_error": 0.08, "cells": 126, "mean_from_the_stack_with_no_layer": -0.355}, "r2SCAN": {"vacuum_step_hafnia_less_silica_eV": 0.603, "slab_gap_eV": 1.932, "highest_filled_state_shares": {"O": 0.96, "Si": 0.0, "Hf": 0.04, "Na": 0.0, "W": 0.0}, "lowest_empty_state_shares": {"O": 0.39, "Si": 0.02, "Hf": 0.02, "Na": 0.0, "W": 0.57}, "threshold_shift_V": -1.748, "largest_force_left_eV_per_angstrom": 0.102, "dopants": {"Na": {"effective_coordination_number": 4.08, "oxygen_bond_angstrom": 2.455, "share_of_its_oxygens_on_Si": 0.45, "share_of_its_oxygens_on_Hf": 0.27}, "W": {"effective_coordination_number": 4.53, "oxygen_bond_angstrom": 1.837, "share_of_its_oxygens_on_Si": 0.3, "share_of_its_oxygens_on_Hf": 0.48}}, "Si_O_Si_bridges": 41, "oxygens_on_one_Si": 14, "O_O_bonds": 0}, "structure_from_the_learned_potentials": {"cell_angstrom": [10.5, 10.5, 30.0], "elements": "O O O O O O O O O Si O O Si Si O Si Si Si O O O O O O O Si O O O O O Si O O O O O O O O O O Si Si Si O Si O O O Si O O O Si Si O O Si Si Si O Si O Si Si O O Si O Si Si O Hf O O Hf Hf Hf O O Hf Hf O O O O Hf O O O O Hf Hf Hf Hf Hf O O O O Hf Hf O O O Hf O Hf O O O Hf Hf O O Hf O O Hf O Hf O O O Hf Hf O O O O O O Hf O O O O O O O O O O O O Na O O O O O W W O W O W Na O O O O O O O O W O W O", "tags": "011011101101010001010010001001110010000111001101111111010001000001001111211122121221111211221111112221122222122211212222221212211111221222121111111111111111111111111111111", "positions_angstrom": [[2.528, 2.356, 7.782], [2.162, 7.956, 10.905], [9.276, 0.438, 10.526], [9.384, 2.866, 5.509], [1.129, 2.012, 10.073], [8.609, 2.205, 12.452], [3.691, 5.545, 16.39], [5.701, 1.542, 8.167], [4.619, 2.44, 10.436], [0.706, 7.85, 11.63], [9.777, 0.232, 5.779], [0.846, 8.737, 12.956], [1.121, 2.605, 8.556], [8.066, 1.21, 11.34], [4.651, 5.591, 5.239], [5.046, 5.304, 8.394], [5.757, 1.38, 6.554], [10.11, 9.804, 9.712], [10.267, 6.33, 7.595], [6.982, 0.108, 11.913], [6.161, 8.542, 7.897], [0.676, 4.146, 8.399], [6.037, 8.68, 10.479], [8.3, 8.687, 6.227], [2.06, 7.514, 8.38], [2.782, 2.344, 6.163], [4.356, 0.094, 11.406], [6.246, 7.569, 5.454], [6.214, 5.723, 7.362], [7.011, 8.417, 14.371], [1.249, 9.905, 9.422], [10.044, 4.936, 11.507], [2.756, 3.814, 5.476], [6.211, 10.37, 6.08], [7.248, 2.134, 10.22], [10.495, 1.789, 7.715], [9.468, 9.701, 8.233], [2.093, 6.323, 6.07], [4.251, 1.66, 5.941], [3.855, 9.092, 9.126], [0.557, 3.691, 11.804], [10.046, 8.431, 10.62], [6.706, 8.83, 6.4], [8.045, 3.649, 6.096], [2.329, 8.678, 9.465], [4.982, 1.969, 13.1], [3.29, 5.213, 6.058], [5.121, 8.76, 12.909], [0.655, 0.928, 12.754], [4.878, 6.62, 9.336], [4.127, 1.649, 11.717], [5.818, 4.121, 9.199], [5.773, 6.091, 12.91], [8.676, 7.469, 15.886], [1.117, 7.121, 7.109], [5.674, 9.666, 11.712], [1.428, 1.684, 5.515], [7.371, 4.934, 5.267], [9.78, 4.975, 8.361], [1.114, 2.13, 11.722], [6.162, 5.963, 5.756], [6.855, 2.518, 6.119], [9.676, 9.382, 6.663], [8.59, 4.231, 7.536], [10.389, 1.69, 6.083], [5.227, 8.222, 9.166], [3.717, 4.89, 7.588], [0.492, 8.458, 6.417], [9.38, 8.753, 18.892], [9.4, 5.102, 9.977], [5.886, 2.502, 9.449], [8.231, 8.884, 15.337], [3.577, 9.122, 24.761], [10.116, 4.08, 19.474], [6.354, 3.521, 16.857], [2.3, 8.244, 20.403], [1.828, 2.721, 24.33], [1.829, 7.97, 24.328], [1.867, 10.073, 20.352], [7.08, 6.681, 24.697], [6.09, 5.871, 18.493], [3.577, 5.306, 23.23], [5.328, 7.97, 24.329], [8.581, 2.99, 20.149], [7.791, 8.188, 18.988], [7.222, 0.287, 21.083], [5.456, 2.806, 20.232], [0.082, 0.057, 23.23], [6.002, 6.151, 15.656], [5.271, 1.14, 15.831], [0.076, 3.872, 24.754], [5.327, 9.437, 22.941], [2.164, 4.63, 17.605], [5.415, 0.833, 20.434], [5.308, 4.694, 20.194], [7.289, 1.529, 16.75], [2.842, 7.504, 16.524], [9.324, 10.37, 18.856], [0.079, 6.682, 24.697], [3.579, 1.432, 24.703], [1.829, 4.186, 22.939], [6.101, 9.152, 18.153], [9.826, 6.203, 16.871], [8.83, 9.441, 22.937], [1.83, 1.459, 22.749], [8.831, 6.712, 22.742], [8.828, 2.719, 24.323], [0.079, 9.124, 24.754], [8.984, 1.135, 20.545], [7.075, 3.87, 24.75], [5.325, 1.458, 22.743], [7.079, 1.431, 24.694], [8.617, 6.665, 20.569], [1.944, 6.328, 20.454], [5.328, 6.709, 22.745], [9.208, 1.842, 17.236], [5.326, 2.72, 24.324], [8.828, 4.189, 22.935], [8.834, 1.461, 22.741], [0.078, 5.306, 23.228], [1.831, 6.708, 22.745], [7.078, 0.054, 23.228], [0.144, 0.158, 21.174], [3.578, 3.873, 24.756], [3.327, 3.167, 15.17], [7.077, 5.306, 23.228], [3.578, 0.055, 23.234], [10.416, 5.551, 21.005], [0.539, 0.677, 15.792], [5.16, 9.41, 19.737], [1.656, 4.424, 19.548], [4.19, 4.256, 18.351], [1.831, 9.434, 22.937], [8.83, 7.972, 24.325], [0.26, 2.047, 19.364], [3.578, 6.681, 24.7], [0.078, 1.431, 24.7], [5.326, 4.187, 22.934], [3.652, 5.453, 21.04], [7.079, 9.122, 24.754], [8.994, 5.718, 18.825], [7.556, 9.936, 16.419], [7.006, 5.491, 21.044], [9.899, 8.184, 20.334], [9.465, 9.621, 14.521], [0.386, 6.275, 11.908], [6.912, 5.077, 11.22], [4.548, 8.386, 17.109], [2.36, 6.574, 18.384], [0.053, 3.107, 14.379], [1.793, 2.46, 17.286], [1.505, 10.422, 18.356], [5.512, 7.31, 14.103], [4.04, 1.659, 14.679], [2.696, 2.244, 12.127], [0.497, 1.317, 17.664], [1.608, 8.883, 15.416], [0.792, 10.079, 14.342], [1.773, 4.75, 14.216], [0.091, 4.348, 17.528], [8.801, 4.819, 15.309], [2.793, 0.431, 14.383], [10.272, 7.994, 17.787], [6.33, 0.736, 18.393], [7.798, 2.289, 14.913], [8.808, 4.773, 12.552], [3.788, 7.3, 14.624], [8.904, 3.494, 14.103], [3.505, 0.41, 21.048], [5.424, 5.04, 17.064], [1.223, 6.092, 16.107]]}, "structure_after_r2SCAN": {"cell_angstrom": [10.5, 10.5, 30.0], "elements": "O O O O O O O O O Si O O Si Si O Si Si Si O O O O O O O Si O O O O O Si O O O O O O O O O O Si Si Si O Si O O O Si O O O Si Si O O Si Si Si O Si O Si Si O O Si O Si Si O Hf O O Hf Hf Hf O O Hf Hf O O O O Hf O O O O Hf Hf Hf Hf Hf O O O O Hf Hf O O O Hf O Hf O O O Hf Hf O O Hf O O Hf O Hf O O O Hf Hf O O O O O O Hf O O O O O O O O O O O O Na O O O O O W W O W O W Na O O O O O O O O W O W O", "tags": "011011101101010001010010001001110010000111001101111111010001000001001111211122121221111211221111112221122222122211212222221212211111221222121111111111111111111111111111111", "positions_angstrom": [[2.528, 2.356, 7.782], [2.17, 7.971, 10.892], [9.252, 0.449, 10.492], [9.384, 2.866, 5.509], [1.109, 2.015, 10.054], [8.652, 2.283, 12.353], [3.588, 5.686, 16.213], [5.701, 1.542, 8.167], [4.53, 2.587, 10.34], [0.712, 7.896, 11.622], [9.777, 0.232, 5.779], [0.84, 8.815, 12.91], [1.121, 2.605, 8.556], [8.059, 1.241, 11.324], [4.651, 5.591, 5.239], [5.046, 5.304, 8.394], [5.757, 1.38, 6.554], [10.107, 9.818, 9.711], [10.267, 6.33, 7.595], [6.983, 0.144, 11.911], [6.161, 8.542, 7.897], [0.676, 4.146, 8.399], [6.011, 8.706, 10.492], [8.3, 8.687, 6.227], [2.06, 7.514, 8.38], [2.782, 2.344, 6.163], [4.39, 0.222, 11.191], [6.246, 7.569, 5.454], [6.214, 5.723, 7.362], [6.912, 8.525, 14.15], [1.248, 9.917, 9.403], [10.03, 5.007, 11.468], [2.756, 3.814, 5.476], [6.211, 10.37, 6.08], [7.196, 2.124, 10.21], [10.495, 1.789, 7.715], [9.468, 9.701, 8.233], [2.093, 6.323, 6.07], [4.251, 1.66, 5.941], [3.849, 9.092, 9.083], [0.548, 3.769, 11.718], [10.05, 8.436, 10.591], [6.706, 8.83, 6.4], [8.045, 3.649, 6.096], [2.328, 8.69, 9.456], [4.965, 2.019, 12.979], [3.29, 5.213, 6.058], [4.929, 8.986, 12.879], [0.583, 1.012, 12.684], [4.893, 6.625, 9.333], [4.097, 1.74, 11.61], [5.874, 4.145, 9.159], [5.622, 6.297, 12.689], [8.502, 7.633, 15.765], [1.117, 7.121, 7.109], [5.635, 9.765, 11.678], [1.428, 1.684, 5.515], [7.371, 4.934, 5.267], [9.78, 4.975, 8.361], [1.076, 2.205, 11.69], [6.162, 5.963, 5.756], [6.855, 2.518, 6.119], [9.676, 9.382, 6.663], [8.59, 4.231, 7.536], [10.389, 1.69, 6.083], [5.224, 8.237, 9.173], [3.717, 4.89, 7.588], [0.492, 8.458, 6.417], [9.312, 9.033, 18.651], [9.384, 5.17, 9.944], [5.864, 2.533, 9.435], [8.094, 9.03, 15.14], [3.521, 9.429, 24.535], [10.01, 4.369, 19.306], [6.232, 3.669, 16.669], [2.242, 8.465, 20.169], [1.772, 3.028, 24.105], [1.772, 8.277, 24.103], [1.794, 10.285, 20.216], [7.024, 6.988, 24.472], [6.021, 6.044, 18.291], [3.521, 5.613, 23.004], [5.272, 8.276, 24.104], [8.487, 3.267, 19.961], [7.725, 8.465, 18.769], [7.156, 0.541, 20.863], [5.451, 3.032, 20.004], [0.025, 0.363, 23.004], [5.888, 6.294, 15.454], [5.148, 1.258, 15.716], [0.02, 4.179, 24.528], [5.271, 9.743, 22.715], [2.058, 4.802, 17.442], [5.344, 1.053, 20.21], [5.277, 4.916, 20.043], [7.206, 1.708, 16.583], [2.751, 7.672, 16.36], [9.248, 10.652, 18.605], [0.023, 6.989, 24.471], [3.523, 1.739, 24.477], [1.772, 4.492, 22.713], [6.008, 9.352, 17.932], [9.753, 6.438, 16.704], [8.774, 9.747, 22.711], [1.774, 1.766, 22.523], [8.775, 7.018, 22.517], [8.772, 3.026, 24.098], [0.023, 9.43, 24.529], [8.895, 1.412, 20.349], [7.019, 4.177, 24.524], [5.269, 1.764, 22.517], [7.023, 1.737, 24.468], [8.555, 6.99, 20.374], [1.887, 6.555, 20.261], [5.272, 7.015, 22.52], [9.105, 2.11, 17.053], [5.27, 3.027, 24.098], [8.771, 4.496, 22.71], [8.778, 1.767, 22.515], [0.021, 5.612, 23.003], [1.774, 7.014, 22.52], [7.022, 0.361, 23.002], [0.061, 0.45, 20.953], [3.522, 4.18, 24.531], [3.301, 3.323, 14.96], [7.021, 5.612, 23.003], [3.522, 0.362, 23.009], [10.345, 5.858, 20.798], [0.375, 0.83, 15.65], [5.083, 9.609, 19.519], [1.565, 4.628, 19.38], [4.1, 4.441, 18.195], [1.775, 9.741, 22.711], [8.773, 8.279, 24.1], [0.163, 2.332, 19.176], [3.522, 6.988, 24.475], [0.022, 1.738, 24.475], [5.27, 4.494, 22.709], [3.604, 5.702, 20.82], [7.022, 9.428, 24.528], [8.931, 6.01, 18.637], [7.446, 10.125, 16.192], [6.965, 5.777, 20.828], [9.842, 8.501, 20.1], [9.363, 9.722, 14.339], [0.385, 6.323, 11.901], [6.913, 5.38, 11.103], [4.487, 8.548, 16.856], [2.278, 6.768, 18.192], [0.005, 3.26, 14.294], [1.687, 2.659, 17.064], [1.412, 10.682, 18.227], [5.365, 7.433, 13.963], [3.954, 1.773, 14.536], [2.664, 2.295, 12.074], [0.382, 1.55, 17.533], [1.501, 9.048, 15.365], [0.686, 10.21, 14.263], [1.837, 5.026, 14.067], [-0.002, 4.576, 17.365], [8.725, 4.976, 15.187], [2.682, 0.55, 14.3], [10.199, 8.26, 17.552], [6.236, 0.937, 18.199], [7.67, 2.454, 14.733], [8.755, 4.871, 12.456], [3.622, 7.362, 14.419], [8.851, 3.64, 14.018], [3.441, 0.662, 20.823], [5.303, 5.186, 16.904], [1.136, 6.282, 15.914]]}, "run_times": ["melt and quench of 2 cells with the learned potential PET-MAD, 64 runs (171 atoms): 2,325 to 6,696 s each on 4 vCPUs (AMD EPYC, Intel Xeon).", "r²SCAN relaxation, 127 runs (171 atoms): 141 to 1,203 s each on 16 vCPUs (AMD EPYC, Intel Xeon).", "HSE06 single point, 4 runs (171 atoms): 728 to 1,085 s each on 16 vCPUs (AMD EPYC, Intel Xeon)."]}